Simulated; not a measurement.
{"formula": "SnV3O8", "space_group": "Cm", "property": "band gap and magnetic moments under pressure", "method": {"name": "r²SCAN+U (U = 1 eV on V), from cells of slightly less and more volume with the shape and atoms relaxed, at 0 K", "program": "dft", "known_error": "In our tests of r²SCAN on nine mostly stiff crystals without moments, the gap's dE/d ln V was on average 1.0 eV from the measured one and its dE/dP 7 meV per GPa, though a soft crystal's error per GPa can be many times that, and those tests say nothing of a magnet's slopes."}, "notes": ["The slopes leave out spin–orbit coupling, which can change them.", "The remaining notes are on the crystal's structure and ground state.", "Another structure of this formula, one from Alexandria in space group P2, lies 34 meV per atom below the crystal.", "r²SCAN+U can choose the wrong magnetic order, or give one to a crystal that really has none.", "A U can give moments to a compound with one d electron that really has none, as it does the metal SrVO₃, and VO₂, whose ions really pair."], "caution": "Some of these results are doubtful; see the notes after them.", "values": {"gap_slope_with_pressure_meV_per_GPa": -13.6, "gap_slope_with_log_volume_eV": 2.23, "least_direct_gap_slope_with_log_volume_eV": null, "log_moment_slope_with_log_volume": 0.44, "hydrostatic_bulk_modulus_GPa": 164}, "structure": {"cell": {"a": 12.307, "b": 3.791, "c": 6.545, "beta": 106.84}, "sites": [["Sn", "2a", 0, 0, 0], ["V", "2a", 0.0944, 0, 0.5821], ["V", "2a", 0.2945, 0, 0.9744], ["V", "2a", 0.3952, 0, 0.563], ["O", "2a", 0.0702, 0, 0.3142], ["O", "2a", 0.1415, 0, 0.9175], ["O", "2a", 0.2566, 0, 0.6703], ["O", "2a", 0.337, 0, 0.3041], ["O", "2a", 0.4577, 0, 0.9442], ["O", "2a", 0.5587, 0, 0.5998], ["O", "2a", 0.8306, 0, 0.0026], ["O", "2a", 0.938, 0, 0.6419]], "relaxed_in": "r²SCAN+U (U = 1 eV on V)", "starting_structure": "a calculated one from the Alexandria database"}, "ground_state": {"method": "r²SCAN+U", "program": "dft", "energy_above_hull_meV_per_atom": 75, "band_gap_eV": 0.49, "band_gap_with_spin_orbit_eV": 0.49, "magnetic_order": "ferromagnetic"}, "notes_on_the_results": {"notes": ["With 2% less and more volume (steps of 0.02 in ln V), and the shape and atoms relaxed, in the same magnetic order, the pressure changes by +3.47 and −3.08 GPa, which is a bulk modulus of 164 GPa. Each 1% of volume changes a by 0.36%, b by 0.31% and c by 0.35%, and the angles too.", "The r²SCAN+U gap changes by −45 meV when squeezed and by +44 meV when stretched, so dE/d ln V is 2.23 eV and dE/dP is −13.6 meV per GPa.", "The least direct gap changes by −35 meV when squeezed and by +48 meV when stretched. Those make no single slope. The squeezed side alone gives a dE/d ln V of 1.76 eV and the stretched side 2.41, and neither counts as a result.", "The integral of the spin density's size, which is 0.33 μB per atom, changes by −0.91% when squeezed and by +0.83% when stretched, so d ln m/d ln V is 0.44. The net moment doesn't change."]}, "run_times": {"this_property": ["r²SCAN+U relaxation in a fixed cell, 9 runs (12 atoms, 270 k-points, spin-polarised): from 24 s (2 steps) to 85 s (7 steps) on 16 vCPUs (AMD EPYC), summing to 9.1 min.", "r²SCAN+U single point with band energies, 3 runs (12 atoms, 270 k-points, spin-polarised): from 15 s (bands at 78 k-points) to 28 s (bands at 79 k-points) on 16 vCPUs (AMD EPYC), summing to 63 s.", "Together these used 2.7 vCPU-hours."]}}